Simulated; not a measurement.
{"material": "amorphous B₆₁C₂₇N₁₂ at 1.921 g/cm³", "family": "covalent amorphous films", "design": {"base": "B", "second": "C", "second_percent": 27, "third": "N", "third_percent": 12, "fourth": null, "fourth_percent": 0, "packing": 65}, "nominal_atomic_percent": {"B": 61.0, "C": 27.0, "N": 12.0}, "method": "One cell of this glass, which learned potentials quenched from the melt and DFT then relaxed. One cell's values scatter about the glass's. Springs hindered gas molecules from forming while it was hot, and where there is Si they also hinder any O from bonding to C or H. The density is an input. So fast a quench leaves far more dangling bonds than a real film has, and the composition may really crystallise or unmix. VASP then calculated the cells in r²SCAN+rVV10 at one k-point, without spin. A cell counts as relaxed if no force is over 0.15 eV/Å. A learned potential proposes how the ions follow a strain or a field, and directions in which it slides are pinned. That can leave one cell's modulus a fifth too high. The moduli are Voigt's averages, an upper bound. Neighbours are counted within 0.4 Å of the sum of their covalent radii but not across four-membered rings, and their means are over the atoms other than hydrogen. The mean bond length averages each kind of bond's median, and leaves out bonds to hydrogen. The formation energy is from the elements' crystals and molecules, whose runs had their own cutoff and k-meshes, with no correction. The electrons' responses are plain r²SCAN's. The spectrum is of independent electrons on a finer mesh, with the empty bands raised by HSE06's shift. The index is at 633 nm, from ε∞ in a finite field, with that spectrum's dispersion. A defect's absorption can pull a cell's index below √ε∞.", "check_against_measurements": {"summary": "Against measurements on deposited films, at their measured densities, this method's mean error, and its root-mean-square error in a change, were: Young's modulus 15% high and 31% (9 cases, and 4 with no value); index 31% high and 76% (10 cases, and 7 with no value); dielectric constant κ 4% low and 23% (13 cases, and 1 with no value). Over amorphous materials of all sorts, they were 1% high and 2% for 50 bond lengths, and 1% high and 13% for 53 coordination numbers. The index did no better than predicting no change. No formation energy or thermal conductivity was compared.", "properties": {"Young's modulus": {"bar": "missed, with an error in a change of 31%, against a bar of 22% and 143% for predicting no change", "least_change_taken_as_resolved": "37%"}, "dielectric constant κ": {"bar": "missed, with an error in a change of 23%, against a bar of 15% and 40% for predicting no change", "least_change_taken_as_resolved": "27%"}, "mean bond length": {"bar": "missed, with an error in a change of 2.7% among films, against a bar of 2% and 22% for predicting no change", "least_change_taken_as_resolved": "4%"}, "mean coordination number": {"bar": "missed, with an error in a change of 13% (15% among films), against a bar of 10% and 69% for predicting no change", "least_change_taken_as_resolved": "17%"}}, "failed": {"refractive index": "an error in a change of 76%, against a bar of 3.5% and 18% for predicting no change"}}, "atoms_in_the_cell": {"B": 62, "C": 27, "N": 12}, "density_g_per_cm3": 1.921, "youngs_modulus_gpa": 187.424, "mean_coordination": 3.762, "mean_bond_length_angstrom": 1.63, "formation_energy_ev_per_atom": 0.064, "pressure_gpa": -6.36, "static_dielectric_constant": 13.744, "refractive_index": 2.619, "bulk_modulus_gpa": 117.249, "shear_modulus_gpa": 75.968, "electronic_dielectric_constant": 9.764, "hse06_gap_between_levels_at_gamma_ev": 1.014, "failures": [], "structure_from_the_learned_potential": {"cubic_cell_side_angstrom": 10.017, "positions_angstrom": {"B": [[9.982, 0.423, 2.77], [9.329, 0.82, 8.408], [5.221, 6.851, 3.437], [1.046, 9.502, 0.306], [3.798, 8.665, 1.395], [2.591, 3.896, 0.999], [0.749, 7.024, 4.393], [4.833, 4.939, 6.23], [7.907, 0.599, 2.997], [0.258, 1.822, 3.683], [1.647, 7.209, 7.229], [8.324, 5.317, 4.335], [7.533, 3.663, 4.31], [1.313, 7.647, 2.836], [2.349, 7.521, 9.688], [3.888, 6.526, 7.868], [8.174, 5.947, 0.004], [8.241, 8.698, 6.852], [4.493, 5.105, 3.899], [4.989, 2.822, 5.064], [2.678, 1.419, 4.702], [0.252, 1.997, 5.938], [7.085, 1.553, 4.31], [6.813, 3.447, 6.64], [3.247, 6.673, 5.35], [0.668, 2.161, 0.284], [7.072, 0.794, 8.782], [7.661, 8.306, 8.75], [8.962, 0.884, 4.401], [5.926, 9.196, 2.795], [1.974, 6.448, 1.654], [6.9, 7.649, 6.209], [0.816, 3.574, 4.186], [2.246, 8.724, 5.142], [0.355, 7.292, 1.366], [4.266, 0.284, 5.22], [8.123, 2.966, 9.928], [9.339, 2.217, 2.063], [3.138, 7.304, 2.614], [9.162, 3.872, 5.032], [9.997, 7.305, 9.011], [9.194, 6.722, 4.884], [8.736, 5.54, 2.68], [5.947, 5.135, 8.48], [7.196, 4.916, 3.191], [5.789, 9.525, 7.395], [1.11, 4.684, 3.008], [1.099, 9.346, 2.233], [9.998, 5.281, 4.156], [2.651, 9.001, 2.881], [5.025, 4.74, 1.857], [3.166, 1.459, 1.005], [8.787, 2.605, 3.735], [4.22, 5.881, 0.195], [8.995, 6.921, 7.412], [8.846, 0.188, 0.405], [5.848, 8.416, 5.223], [5.254, 3.212, 0.621], [2.489, 9.886, 1.351], [10.015, 4.657, 1.16], [5.471, 0.83, 1.878], [6.059, 9.624, 9.986]], "C": [[5.793, 5.478, 2.851], [9.081, 10.0, 7.011], [8.157, 2.904, 7.278], [9.457, 0.658, 5.892], [9.146, 6.097, 1.282], [9.517, 3.208, 0.71], [0.209, 0.685, 9.682], [8.13, 1.971, 8.467], [6.727, 3.652, 0.234], [4.124, 4.379, 0.752], [5.326, 9.254, 1.321], [7.646, 9.572, 9.665], [1.88, 7.414, 5.679], [0.856, 7.939, 0.001], [6.523, 2.693, 5.231], [1.548, 4.948, 1.571], [1.354, 2.266, 4.823], [3.759, 6.445, 3.892], [8.777, 0.779, 1.781], [8.337, 7.222, 6.091], [2.901, 9.809, 4.448], [4.695, 1.88, 1.156], [6.386, 0.67, 3.162], [9.245, 3.104, 6.44], [3.355, 7.059, 0.884], [2.123, 2.498, 0.646], [7.061, 4.891, 9.622]], "N": [[5.237, 9.523, 6.011], [5.895, 4.488, 7.147], [4.043, 6.132, 6.475], [4.809, 5.998, 8.864], [0.374, 6.833, 7.737], [6.812, 8.401, 7.527], [2.709, 7.274, 8.269], [4.072, 1.708, 5.044], [5.65, 0.293, 8.618], [4.521, 4.205, 5.018], [5.764, 8.166, 3.783], [8.467, 7.022, 8.915]]}}, "structure_relaxed_by_dft": {"cubic_cell_side_angstrom": 10.017, "positions_angstrom": {"B": [[9.999, 0.478, 2.679], [9.263, 0.815, 8.411], [5.238, 6.831, 3.422], [1.031, 9.548, 0.296], [3.805, 8.655, 1.383], [2.586, 3.939, 0.967], [0.774, 7.086, 4.398], [4.817, 4.944, 6.227], [7.847, 0.514, 2.986], [0.269, 1.802, 3.661], [1.631, 7.164, 7.258], [8.4, 5.294, 4.319], [7.547, 3.687, 4.315], [1.333, 7.675, 2.844], [2.335, 7.529, 9.718], [3.889, 6.544, 7.874], [8.159, 5.902, 9.973], [8.194, 8.744, 6.759], [4.475, 5.121, 3.877], [5.006, 2.847, 5.029], [2.694, 1.426, 4.689], [0.309, 1.962, 5.987], [7.106, 1.549, 4.31], [6.811, 3.433, 6.634], [3.25, 6.699, 5.352], [0.654, 2.172, 0.286], [7.059, 0.797, 8.785], [7.595, 8.298, 8.793], [8.939, 0.876, 4.417], [5.942, 9.176, 2.792], [2.013, 6.454, 1.7], [6.902, 7.579, 6.232], [0.761, 3.54, 4.187], [2.299, 8.705, 5.182], [0.351, 7.212, 1.332], [4.308, 0.292, 5.174], [8.109, 3.003, 9.934], [9.327, 2.195, 2.076], [3.15, 7.328, 2.623], [9.201, 3.821, 5.045], [9.973, 7.332, 8.991], [9.218, 6.747, 4.867], [8.685, 5.588, 2.657], [5.938, 5.128, 8.477], [7.193, 4.934, 3.216], [5.773, 9.502, 7.37], [1.079, 4.679, 3.03], [1.159, 9.418, 2.234], [0.027, 5.292, 4.217], [2.688, 9.031, 2.866], [4.996, 4.729, 1.852], [3.14, 1.505, 1.05], [8.82, 2.611, 3.759], [4.209, 5.906, 0.173], [9.009, 6.81, 7.422], [8.828, 0.186, 0.431], [5.874, 8.386, 5.213], [5.245, 3.255, 0.652], [2.547, 9.927, 1.359], [0.004, 4.641, 1.14], [5.465, 0.826, 1.876], [6.048, 9.596, 9.975]], "C": [[5.793, 5.486, 2.827], [9.02, 9.973, 7.0], [8.147, 2.905, 7.283], [9.502, 0.667, 5.904], [9.155, 6.045, 1.234], [9.504, 3.204, 0.734], [0.208, 0.708, 9.672], [8.109, 1.973, 8.485], [6.711, 3.632, 0.232], [4.081, 4.443, 0.737], [5.34, 9.238, 1.318], [7.646, 9.564, 9.672], [1.863, 7.417, 5.717], [0.802, 7.987, 0.011], [6.524, 2.697, 5.224], [1.548, 4.964, 1.606], [1.38, 2.247, 4.803], [3.754, 6.471, 3.889], [8.688, 0.776, 1.788], [8.365, 7.212, 6.102], [2.934, 9.79, 4.454], [4.693, 1.931, 1.216], [6.324, 0.676, 3.174], [9.282, 3.061, 6.473], [3.353, 7.068, 0.876], [2.125, 2.536, 0.626], [7.081, 4.89, 9.58]], "N": [[5.265, 9.513, 5.982], [5.869, 4.467, 7.148], [4.046, 6.164, 6.466], [4.819, 6.029, 8.854], [0.371, 6.715, 7.776], [6.81, 8.369, 7.535], [2.683, 7.265, 8.301], [4.096, 1.717, 5.011], [5.657, 0.248, 8.61], [4.531, 4.228, 4.996], [5.787, 8.14, 3.778], [8.46, 7.064, 8.88]]}}, "run_times": ["melt and quenches on learned NEPs in LAMMPS, and an anneal on PET-MAD-S 1.6, 6 runs (99 to 101 atoms): 5,106 to 7,591 s each on 4 vCPUs (AMD EPYC).", "r²SCAN+rVV10 relaxation in VASP, 6 runs (99 to 101 atoms): 348 to 1,433 s each on 16 vCPUs (AMD EPYC, Intel Xeon).", "r²SCAN response to a field in VASP, 4 runs (99 to 101 atoms): 980 to 2,108 s each on 16 vCPUs (AMD EPYC, Intel Xeon).", "r²SCAN response to a field in VASP (again, by damped steps, as the Born charges had missed their sum rule), with no result, 2 runs: 3,790 to 8,478 s each on 16 vCPUs (AMD EPYC).", "r²SCAN+rVV10 force constants in VASP, 4 runs (99 to 101 atoms): 415 to 826 s each on 16 vCPUs (AMD EPYC, Intel Xeon).", "r²SCAN+rVV10 elastic constants in VASP, 6 runs (99 to 101 atoms): 499 to 1,348 s each on 16 vCPUs (AMD EPYC, Intel Xeon).", "HSE06 levels in VASP, 4 runs (99 to 101 atoms): 74 to 102 s each on 16 vCPUs (AMD EPYC).", "r²SCAN optical spectrum in VASP, 4 runs (99 to 101 atoms): 174 to 448 s each on 16 vCPUs (AMD EPYC, Intel Xeon).", "r²SCAN response to a field in VASP (again, by damped steps, as the Born charges had missed their sum rule), 2 runs (101 atoms): 2,928 to 6,886 s each on 16 vCPUs (AMD EPYC)."]}